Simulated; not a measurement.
{"film": "amorphous In–Ga–Zn oxide (In:Ga:Zn = 1:4:1)", "defect": "one added F", "series": "Added F atoms in amorphous In–Ga–Zn oxide (In:Ga:Zn = 1:4:1), from site to site", "method": "Plane-wave PAW DFT in our DFT code, at the one k-point (¼, ¼, ¼) and at the film's own fixed lattice. r²SCAN found the structures, with the middle of a smooth cutoff at 330 eV in the searches and then at 540 eV. HSE06, DD-PBE0 and HISS are single points at those structures, at 510 eV. DD-PBE0 has 1/ε∞ = 0.294 of exact exchange, by the film's calculated ε∞, and HISS is a double range-separated hybrid. An even number of electrons was relaxed without spin, and then tested for a lower magnetic state in r²SCAN, but not in the hybrids. \"HSE06, relaxed\" is no single point, but has each structure converged again in HSE06. At each charge DFT relaxed starting structures about the site. Where a first round of those gave a form of the wanted sort, with an even number of electrons, a learned potential proposed more. The lowest form of that sort was taken, which needn't be the lowest in the cell. Where hops were searched, it then settled, step by step, into any lower minimum that it reaches with its charge kept, either over less than 0.2 eV or, if that minimum is no hop away, by a way no higher than its lowest hop. The film wasn't annealed about it. Only the ion F⁻ was searched, between the film's atoms or in the place of an O that it pushes out. The first starts lay within about 3.5 Å of the chosen O, and were followed wherever they relaxed to. A formation energy has the Fermi level at the same method's conduction edge, counts F from ½F₂ at rest, and has Kumagai and Oba's correction for a charge's images. The edges are from a 2×2×2 mesh through Γ. Electrons that spread over more than a quarter of the atoms are the band's, and give no value. Atoms' charges and spins, lengths and harmonic wavenumbers are r²SCAN's, the last with all but the defect's own atoms held. A free energy adds the ideal gases, those atoms' modes and an O₂'s spin states, less the chosen O's three modes for each O of the film that those atoms include or replace, and no other change in the film's vibrations or edges. To see whether the glass itself had relaxed, each of r²SCAN's forms was undone and relaxed, which can miss a gain. A form one hop away wasn't, and may include one. It's the end of a hop that was recorded, and others may end lower. In, Ga and Zn count as bonded to O, F or N within 2.65, 2.35 and 2.5 Å, and to Cl within 0.35 more. Two anions are bonded within 2.1 Å, or 2.3 with Cl. A metal's count of O leaves out an added O₂. Its bond to O is broken or made if it passes that length by 0.15 Å on both sides. Coordinates are in Å from the middle of the defect's anions, or from the O that has most of a lone hole, as are a form's distances to the chosen site and to other forms. The film's change leaves out any atom that is added or taken out, with its bonds.", "film's_making": "The film is modelled by 8 cubic, periodic and stoichiometric cells of 174 atoms, with no surface and no hydrogen of their own. A learned potential cooled each from a melt, at 10 K/ps from 1,900 to 700 K, at no pressure. r²SCAN relaxed the cells to zero pressure, though a cube keeps a shear stress of about 1 GPa, and aged them: it put a vacancy (neutral, and +2) or a proton at each O, or a hydride beside each metal atom, relaxed, undid that and relaxed again, and kept any form that was over 0.04 eV lower with no O–O or metal–metal bond. A wider search can still find lower ones. A sputtered or ALD film isn't made so, and its structure may differ.", "known_errors": "At 30 sites of ten such defects in three compositions, r²SCAN's search was repeated with up to twice the starts and other random shakes. Of their 55 forms, 51 kept their energy within 0.05 eV. The other four differed by 0.3 to 0.5 eV (20 to 35% of r²SCAN's mean gap), two each way, so a search can miss a lower form. In cells four times as large, relaxed again in r²SCAN at the lower cutoff and with no new search, 55 formation energies moved by 0.13 eV, and 39 levels by 0.12 (root mean squares; both about 9% of that gap). Those of charged added O, of two holes and of two trapped electrons moved by up to 0.5. At the same structures, 16 r²SCAN levels differed in VASP by 0.04 eV, and 47 formation energies by 0.08 (root mean squares; 3 and 6% of that gap).", "lab_check": "No energy or level of this defect in an amorphous film was compared with a measurement, so those and their trends with composition are unchecked. In crystals, the enthalpies of making ZnF₂ and GaF₃ from their metals' oxides and F₂, with O₂ given off, were compared with measured ones, at 298 K and with r²SCAN's harmonic modes. HSE06's were 2.5% off (0.05 eV for each F; a root mean square), within our bar of 0.2 eV, r²SCAN's and DD-PBE0's 3%, and HISS's 6%. HSE06's gap of amorphous InGaZnO₄ is 21% under measured ones, and DD-PBE0's and HISS's are 8 to 9% over.", "cell": {"atoms": "In12 Ga48 Zn12 O102", "side_Å": 12.87, "film's_density_g/cm³": 5.53}, "site": "cell 4, site 112, an O that was chosen at random, apart from its cell's others", "cell's_gap_eV": {"r²SCAN": 1.89, "HSE06": 3.02, "DD-PBE0": 4.16, "HISS": 3.99, "HSE06, relaxed": 3.07}, "calculated_static_permittivity_in_the_correction": 11.9, "charges": [{"charge": "−1", "starting_structures": "45", "it_is": "a fluoride ion", "its_anions": [{"atom": "F", "its_metals_(and_how_many_O_each_has)": "Ga at 1.96 Å (4 O), Ga at 2.11 Å (4 O)", "Bader_charge_e": -0.79}], "from_the_chosen_site_Å": 2.75, "film's_change": {"furthest_move": "O by 0.29 Å"}, "atoms_within_3.5_Å_xyz": "F 0.00 0.00 0.00; Ga -0.39 -0.47 1.86; Ga -1.60 1.38 0.00; O -2.36 -0.18 -0.78; O -1.21 1.22 1.83; O -0.26 2.62 -0.51; O 1.42 -0.79 2.14; Zn -0.85 -0.36 -2.55; O -1.22 -2.05 1.43; O 2.24 -0.73 -1.94; O 2.34 1.79 1.19; Zn -2.51 -2.02 -0.01; Ga 1.09 3.06 0.68; O 0.53 0.92 -3.26", "its_own_atoms'_wavenumbers_cm⁻¹": [360, 306, 240], "formation_energy_eV": {"r²SCAN": -3.07, "HSE06": -3.08, "DD-PBE0": -3.62, "HISS": -3.7, "HSE06, relaxed": -3.11}, "of_which_the_images'_correction_in_r²SCAN_eV": 0.13, "to_add_for_a_free_energy_eV": {"against": "1 bar of F₂", "100 °C": 0.33, "250 °C": 0.46}}], "note_on_the_runs": "A run of rough relaxations has up to four, with the time of all and the steps of the longest.", "run_times": ["rough r²SCAN relaxations of a search, in our DFT code, 13 runs (174 to 175 atoms): 95 to 1,103 s each on 4 vCPUs (AMD EPYC, Intel Xeon).", "relaxations with a learned potential, and not DFT (175 atoms): 7 s on one shared H100.", "r²SCAN relaxation and single point, in our DFT code (175 atoms): 193 s on 8 vCPUs (AMD EPYC).", "single points in HSE06, DD-PBE0, HISS, with the search for lower states, in our DFT code (175 atoms): 41 s on one H100.", "HSE06 relaxation and single point, in our DFT code (175 atoms): 24 s on one H100.", "r²SCAN force constants by finite differences, in our DFT code, 2 runs (174 to 175 atoms): 459 to 740 s each on 8 vCPUs (Intel Xeon).", "the molecule F₂ in each method, with its modes, in our DFT code (2 atoms): 341 s on 8 vCPUs (Intel Xeon).", "rough r²SCAN relaxations of a search, in our DFT code (174 atoms): 8 s on one H200.", "r²SCAN relaxation and single point, in our DFT code (174 atoms): 13 s on one H200.", "single points in HSE06, DD-PBE0, HISS, with the search for lower states, in our DFT code (174 atoms): 36 s on one H200.", "HSE06 relaxation and single point, in our DFT code (174 atoms): 19 s on one H200.", "single points in r²SCAN, HSE06, DD-PBE0, HISS, with the search for lower states, in our DFT code (174 atoms): 114 s on one H200.", "single points in HSE06, with the search for lower states, in our DFT code (174 atoms): 37 s on one H200."]}